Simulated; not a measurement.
{"series": "CH3C(O)CHCCH2* → CH3CCHCCH2* + O*, on the clean faces of conductors", "what_changes": "the face", "about": "These values are gathered from the members' own records, and the series may have further members that aren't given here. A pair of members is compared in the methods that have both. The methods disagree on it if two put it in opposite orders, each by more than any stated margin, and it's otherwise too close to tell if one is within that margin. Signs are counted likewise. A percentage is null where the mean size is within the margin. Agreement between methods doesn't show that they're right.", "quantities": [{"quantity": "the reaction's energy, in eV", "methods_and_checks": ["Plane-wave PAW DFT. rev-vdW-DF2 made the structures and vibrations, from starts that learned potentials proposed, and r²SCAN+rVV10, optB88-vdW and RPBE are single points on those structures. optB88-vdW is close kin to rev-vdW-DF2, so their agreement shows little, and RPBE has no dispersion, so it binds large fragments too weakly. A star marks what is adsorbed. Each fragment is alone in its cell on a clean face, where a film that grows is crowded and rough. Energies are electronic, with no zero-point energy unless they say so. Against 9 binding energies of H, O and small molecules on Ru, Rh and Ir, derived from measurements, the mean absolute error was 0.33 eV (29% of the mean size) in rev-vdW-DF2, 0.49 (43%) in r²SCAN+rVV10, 0.33 (29%) in optB88-vdW and 0.29 (25%) in RPBE. In rev-vdW-DF2, all of them were too strong. RPBE's error is mostly that of NH₃ and two alkanes, which it binds too weakly or not at all. In rev-vdW-DF2, 7 differences between them of over 0.2 eV (0.61 on average) were 25% off, and 100% had the right sign. So rev-vdW-DF2 missed our pass mark (0.2 eV and 25%, with differences under 50% off and 85% right in sign). Trends between faces are barely tested. No measured case had a halogen, a precursor or a large ligand, or was on Mo or a compound."], "members": [{"member": "Al₃Sc(111)", "rev-vdW-DF2": -1.45, "r²SCAN+rVV10": -1.53, "optB88-vdW": -1.53, "RPBE": -1.24}, {"member": "PtSi(011)", "note": "O* moves an atom of the slab by 1.6 Å, so it doesn't simply lie on the face as that was cut.", "rev-vdW-DF2": -0.09, "r²SCAN+rVV10": -0.19, "optB88-vdW": -0.2, "RPBE": -0.16}, {"member": "η₂-CuAl(001)", "rev-vdW-DF2": -0.35, "r²SCAN+rVV10": -0.15, "optB88-vdW": -0.52, "RPBE": -0.33}], "agreement": {"margin": 0.05, "all methods but RPBE": {"on_each_member's_sign": {"agree": 3, "disagree": 0}, "on_each_pair's_order": {"agree": 2, "disagree": 0, "too_close_to_tell": 1}}, "all methods": {"on_each_member's_sign": {"agree": 3, "disagree": 0}, "on_each_pair's_order": {"agree": 2, "disagree": 0, "too_close_to_tell": 1}}, "r²SCAN+rVV10 against rev-vdW-DF2": {"on_each_member's_sign": {"agree": 3, "disagree": 0}, "on_each_pair's_order": {"agree": 2, "disagree": 0, "too_close_to_tell": 1}, "mean_difference": 0.00667, "mean_absolute_difference_as_percent_of_the_mean_size": 20.1, "mean_absolute_difference_in_changes_between_members_as_percent_of_their_mean_size": 22.1}, "optB88-vdW against rev-vdW-DF2": {"on_each_member's_sign": {"agree": 3, "disagree": 0}, "on_each_pair's_order": {"agree": 3, "disagree": 0}, "mean_difference": -0.12, "mean_absolute_difference_as_percent_of_the_mean_size": 19.0, "mean_absolute_difference_in_changes_between_members_as_percent_of_their_mean_size": 6.6}, "RPBE against rev-vdW-DF2": {"on_each_member's_sign": {"agree": 3, "disagree": 0}, "on_each_pair's_order": {"agree": 3, "disagree": 0}, "mean_difference": 0.0533, "mean_absolute_difference_as_percent_of_the_mean_size": 15.9, "mean_absolute_difference_in_changes_between_members_as_percent_of_their_mean_size": 20.6}}}, {"quantity": "the barrier, as the rise from the reactants to the highest of them, the top and the products, in eV", "methods_and_checks": ["Plane-wave PAW DFT. rev-vdW-DF2 made the structures and vibrations, from starts that learned potentials proposed, and r²SCAN+rVV10, optB88-vdW and RPBE are single points on those structures. optB88-vdW is close kin to rev-vdW-DF2, so their agreement shows little, and RPBE has no dispersion, so it binds large fragments too weakly. A star marks what is adsorbed. Each fragment is alone in its cell on a clean face, where a film that grows is crowded and rough. Energies are electronic, with no zero-point energy unless they say so. Against 15 barriers of small molecules on Ru, Rh, Ir and NiAl, derived from measurements (three are those of functionals that match molecular beams, one of them RPBE), the mean absolute error was 0.41 eV (46% of the mean size) in rev-vdW-DF2, 0.50 (55%) in r²SCAN+rVV10, 0.35 (39%) in optB88-vdW and 0.16 (18%) in RPBE. On average rev-vdW-DF2 put the 7 from the gas 0.56 eV (77%) too low, the 5 splittings on the surface 0.29 eV (31%) too low and the 3 recombinations 0.28 eV (22%) too high. In rev-vdW-DF2, 29 differences between them of over 0.2 eV (0.87 on average) were 58% off, and 86% had the right sign. So rev-vdW-DF2 missed our pass mark (0.2 eV and 25%, with differences under 50% off and 85% right in sign). RPBE met it. Trends between faces are barely tested. No measured case had a halogen, a precursor or a large ligand, or was on Mo or a silicide."], "members": [{"member": "Al₃Sc(111)", "rev-vdW-DF2": 0.62, "r²SCAN+rVV10": 0.65, "optB88-vdW": 0.56, "RPBE": 0.74}, {"member": "PtSi(011)", "note": "O* moves an atom of the slab by 1.6 Å, so it doesn't simply lie on the face as that was cut.", "rev-vdW-DF2": 1.32, "r²SCAN+rVV10": 1.42, "optB88-vdW": 1.33, "RPBE": 1.56}, {"member": "η₂-CuAl(001)", "note": "The top moves an atom of the slab by 0.92 Å, so it doesn't simply lie on the face as that was cut.", "rev-vdW-DF2": 0.88, "r²SCAN+rVV10": 1.03, "optB88-vdW": 0.78, "RPBE": 1.14}], "agreement": {"margin": 0.05, "all methods but RPBE": {"on_each_member's_sign": {"agree": 3, "disagree": 0}, "on_each_pair's_order": {"agree": 3, "disagree": 0}}, "all methods": {"on_each_member's_sign": {"agree": 3, "disagree": 0}, "on_each_pair's_order": {"agree": 3, "disagree": 0}}, "r²SCAN+rVV10 against rev-vdW-DF2": {"on_each_member's_sign": {"agree": 3, "disagree": 0}, "on_each_pair's_order": {"agree": 3, "disagree": 0}, "mean_difference": 0.0933, "mean_absolute_difference_as_percent_of_the_mean_size": 9.9, "mean_absolute_difference_in_changes_between_members_as_percent_of_their_mean_size": 17.1}, "optB88-vdW against rev-vdW-DF2": {"on_each_member's_sign": {"agree": 3, "disagree": 0}, "on_each_pair's_order": {"agree": 3, "disagree": 0}, "mean_difference": -0.05, "mean_absolute_difference_as_percent_of_the_mean_size": 6.0, "mean_absolute_difference_in_changes_between_members_as_percent_of_their_mean_size": 15.7}, "RPBE against rev-vdW-DF2": {"on_each_member's_sign": {"agree": 3, "disagree": 0}, "on_each_pair's_order": {"agree": 3, "disagree": 0}, "mean_difference": 0.207, "mean_absolute_difference_as_percent_of_the_mean_size": 22.0, "mean_absolute_difference_in_changes_between_members_as_percent_of_their_mean_size": 20.0}}}]}